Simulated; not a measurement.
{"formula": "Ti2Ag", "space_group": "I4/mmm", "property": "Bader charges", "method": {"name": "r²SCAN, with Bader's analysis of the density", "program": "our DFT code", "known_error": "In our tests on over 100 crystals, our DFT code's and VASP's mean charges of an element differed by 0.01 e in the median, and by about 0.3 e at most, in perchlorates, where our DFT code's match a calculation with all the electrons."}, "notes": ["A Bader charge is not an oxidation state: in a salt it's usually smaller, and in an alloy it also counts how the atoms share the space.", "Our own script averages the atoms' charges, and gives any maximum of the density on a bond between two like atoms of a non-metal or metalloid to those atoms.", "Electrons between the atoms, as in an electride, count as an atom's unless the density has a maximum there."], "caution": "Some of these results are doubtful; see the notes after them.", "values": {"mean_charges_e": {"Ti": null, "Ag": -1.0}, "mean_basin_volumes_Å3": {"Ti": 14.0, "Ag": 21.9}, "electrons_outside_the_atoms_per_formula_unit": null}, "structure": {"cell": {"a": 2.936, "c": 11.888}, "sites": [["Ti", "4e", 0, 0, 0.3284], ["Ag", "2a", 0, 0, 0]], "relaxed_in": "r²SCAN", "starting_structure": "a calculated one from the Materials Project"}, "ground_state": {"method": "r²SCAN", "program": "our DFT code", "energy_above_hull_meV_per_atom": 0, "magnetic_order": "none"}, "notes_on_the_results": {"notes": ["The density has maxima away from the nuclei, whose 0.31 electrons per formula unit belong to no atom.", "Some are so faint that a small change of the density could remove them. Ti has +0.66 e with them and about +0.50 without, so its charge is not settled.", "The basins leave out 3% of the cell, where the density is under 0.001 electrons per bohr³ or belongs to no atom."]}, "run_times": {"this_property": ["Our DFT code, r²SCAN single point with Bader charges (3 atoms, 4,096 k-points): 15 s on 4 vCPUs (AMD EPYC)."]}}